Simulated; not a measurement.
{"formula": "Lu6WO12", "space_group": "R-3", "property": "Seebeck coefficient against doping and temperature", "of": {"carriers": "electrons"}, "method": {"name": "Boltzmann equation at a constant relaxation time, on HSE06's bands with spin–orbit coupling, as our own script fitted them to its levels and r²SCAN's", "program": "The DFT code and BoltzTraP2 26.3.1"}, "notes": ["BoltzTraP2 interpolated the bands from 192 k-points that symmetry leaves distinct, and misses further points near the edges by about 2 meV.", "Each mass is that of one parabolic band with as many electrons and the same conductivity or Seebeck coefficient.", "The values without an axis are for grains of all orientations side by side.", "While one sign of carrier conducts, the coefficient depends on how the relaxation time changes with energy, and not on its length. The second set of values has scattering in proportion to the density of states, which in doped crystals missed measurements by more, nearly always falling short, and sometimes had the wrong sign.", "The highest power factor is sought among the dopings of 10¹⁷ to 10²¹ per cm³ that give the coefficient the carriers' own sign, and leave the Fermi level within 0.5 eV of the gap.", "Doping only moves the Fermi level in the static crystal's bands, which is crude at 10²¹ per cm³. Phonon drag and polarons are left out, and whether the crystal can be so doped or so heated isn't calculated.", "The remaining notes are on the crystal's structure and ground state.", "In a wide-gap oxide of Ti, V, Nb, Ta, Mo or W, the gap in r²SCAN is typically 0 to 15% below the measured edge of absorption, by our tests.", "With spin–orbit coupling a gap in r²SCAN is usually too narrow, so it needn't be nearer the real one than the gap without."], "caution": "Some of these results are doubtful; see the notes after them.", "values": {"net_doping_per_cm3": [1e+18, 1e+19, 1e+20, 1e+21], "seebeck_coefficient_microvolt_per_K": {"300 K": [-739, -540, -341, -136], "600 K": [-768, -570, -371, -166], "900 K": [-788, -589, -391, -188]}, "seebeck_coefficient_with_scattering_by_density_of_states_microvolt_per_K": {"300 K": [-720, -522, -323, -118], "600 K": [-761, -563, -364, -161], "900 K": [-787, -588, -390, -188]}, "seebeck_coefficient_by_axis_microvolt_per_K": {"a": {"300 K": [-747, -549, -350, -146], "600 K": [-775, -576, -377, -173], "900 K": [-792, -594, -395, -192]}, "c": {"300 K": [-732, -534, -334, -128], "600 K": [-762, -564, -365, -159], "900 K": [-784, -585, -387, -184]}}, "conductivity_over_relaxation_time_1e18_per_ohm_m_s": {"300 K": [0.0029, 0.029, 0.28, 2.4], "600 K": [0.0015, 0.015, 0.15, 1.3], "900 K": [0.00096, 0.0096, 0.095, 0.84]}, "conductivity_over_relaxation_time_by_axis_1e18_per_ohm_m_s": {"a": {"300 K": [0.0019, 0.019, 0.19, 1.7], "600 K": [0.0011, 0.011, 0.1, 0.92], "900 K": [0.00071, 0.007, 0.07, 0.63]}, "c": {"300 K": [0.0048, 0.048, 0.47, 3.8], "600 K": [0.0023, 0.023, 0.23, 1.9], "900 K": [0.0015, 0.015, 0.14, 1.3]}}, "fermi_level_above_the_conduction_band_bottom_eV": {"300 K": [-0.19, -0.13, -0.07, 0.0], "600 K": [-0.41, -0.29, -0.17, -0.05], "900 K": [-0.65, -0.47, -0.29, -0.1]}, "conductivity_mass_in_electron_masses": {"300 K": [9.8, 9.8, 9.9, 12], "600 K": [19, 19, 19, 22], "900 K": [29, 29, 30, 34]}, "seebeck_mass_in_electron_masses": {"300 K": [6.7, 6.7, 6.6, 5.3], "600 K": [4.2, 4.2, 4.1, 3.5], "900 K": [3.3, 3.3, 3.2, 2.9]}, "highest_power_factor_over_relaxation_time_1e10_W_per_m_K2_s": {"300 K": 5.3, "600 K": 3.7, "900 K": 3.0}, "doping_at_that_power_factor_per_cm3": {"300 K": 5e+20, "600 K": 7e+20, "900 K": 8e+20}, "seebeck_coefficient_at_that_power_factor_microvolt_per_K": {"300 K": -196, "600 K": -205, "900 K": -205}, "gap_of_these_bands_eV": 4.23}, "structure": {"cell": {"a": 9.601, "c": 9.118}, "sites": [["Lu", "18f", 0.0395, 0.2535, 0.6422], ["W", "3a", 0, 0, 0], ["O", "18f", 0.0301, 0.2209, 0.3981], ["O", "18f", 0.0338, 0.1836, 0.8852]], "relaxed_in": "r²SCAN", "starting_structure": "a calculated one from the Alexandria database"}, "ground_state": {"method": "r²SCAN", "program": "dft", "energy_above_hull_meV_per_atom": 0, "magnetic_order": "none"}, "notes_on_the_results": {"notes": ["The electrons are so heavy that they may hop rather than move in bands, which the calculation assumes.", "The bands are r²SCAN's, corrected by a fit to HSE06's own levels at 48 k-points. Near the edges the fit misses a point that is left out of it by about 12 meV, on average.", "The bands have a gap of 4.23 eV, against a gap of 2.81 eV in r²SCAN with spin–orbit coupling.", "Within 0.3 eV of their bottom, the conduction bands have minima at the zone-boundary point k = (0.5, 0.5, 0) (one valley) and at Γ (one valley, 0.17 eV higher). Here k is in the reciprocal axes of the conventional cell. Near the valence band's top the fit misses one of HSE06's own levels by 38 meV. Valleys with a barrier of under 15 meV between them count as one."], "on_the_method": {"known_error": "In our only tests with gaps over 1 eV in r²SCAN, on three oxides and TiCoSb, whose gaps reach 2.2 eV, it fell short of all 14 measured coefficients, typically by a third."}}, "run_times": {"this_property": ["r²SCAN+SOC single point with band energies, 7 runs (19 atoms, 54 k-points): from 16 s (bands at 6 k-points) to 43 s (bands at 35 k-points) on 16 vCPUs (AMD EPYC), summing to 3.7 min.", "Gaussian-process model of a hybrid's correction to the bands, 4 runs: 1 to 3 s each on 4 vCPUs, summing to 7 s.", "HSE06+SOC single point with band energies, 7 runs (19 atoms, 3×3×3 k-mesh, bands at 6 k-points, light settings): 1.9 to 3.5 min each on 32 vCPUs, summing to 17 min.", "BoltzTraP2, band interpolation and Boltzmann transport (19 atoms, 14 bands, 192 irreducible k-points): 7 s on 4 vCPUs (AMD EPYC).", "BoltzTraP2, band interpolation and search for valleys (19 atoms, 14 bands, 192 irreducible k-points): 2 s on 4 vCPUs (AMD EPYC).", "Together these used 9.9 vCPU-hours."]}}